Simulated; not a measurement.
{"formula": "WMoTeSeS2", "space_group": "P3m1", "property": "band gap", "method": {"name": "HSE06, without phonons or spin–orbit coupling, but for the values that name the coupling", "program": "dft", "known_error": "In our tests HSE06 closed several narrow gaps, of up to 0.3 eV, and an optical one of 0.75 eV. A zero can also be false where the real crystal has a lower symmetry."}, "notes": ["The calculation keeps the crystal's symmetry, so it could miss a gap that needs orbitals or charges to order, or atoms to pair."], "caution": "The crystal's structure or ground state is in some doubt; see the notes after the results.", "values": {"band_gap_eV": 0.0, "band_gap_with_spin_orbit_eV": 0.0}, "structure": {"cell": {"a": 3.288, "c": 26.181}, "sites": [["W", "1a", 0, 0, 0], ["W", "1b", "1/3", "2/3", 0.2577], ["Mo", "1a", 0, 0, 0.5234], ["Mo", "1b", "1/3", "2/3", 0.7655], ["Te", "1a", 0, 0, 0.1849], ["Te", "1a", 0, 0, 0.3305], ["Se", "1b", "1/3", "2/3", 0.4598], ["Se", "1b", "1/3", "2/3", 0.5869], ["S", "1a", 0, 0, 0.7074], ["S", "1a", 0, 0, 0.8235], ["S", "1b", "1/3", "2/3", 0.0583], ["S", "1b", "1/3", "2/3", 0.9418]], "relaxed_in": "r²SCAN+rVV10", "starting_structure": "a calculated one from the Alexandria database"}, "ground_state": {"method": "r²SCAN+rVV10", "program": "dft", "energy_above_hull_meV_per_atom": 95, "band_gap_eV": 0.0, "band_gap_with_spin_orbit_eV": 0.0, "magnetic_order": "none"}, "notes_on_the_results": {"notes": ["The valence and conduction bands overlap, by at least 0.08 eV.", "When HSE06 is made self-consistent with spin–orbit coupling, any gap is still under 0.05 eV.", "The remaining notes are on the crystal's structure and ground state.", "Another structure of this formula, one from the Materials Project in space group P3m1 too but with its atoms arranged differently, lies 36 meV per atom below the crystal.", "The ground state's bands, in r²SCAN+rVV10, touch or overlap only slightly, and that functional can close a real gap."]}, "run_times": {"this_property": ["HSE06 single point with band energies (12 atoms, 64 k-points, bands at 4 k-points): 52 s on 16 vCPUs (AMD EPYC).", "HSE06 single point (12 atoms, 64 k-points): 47 s on 16 vCPUs (Intel Xeon).", "HSE06+SOC single point with band energies (12 atoms, 64 k-points, bands at 2 k-points): 4.0 min on 32 vCPUs (AMD EPYC).", "Together these used 2.6 vCPU-hours."]}}